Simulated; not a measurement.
{"series": "Reduction of V(V) with 3 × fluoride, at a net charge of q, to V(IV), with no proton", "what_changes": "the net charge q, by protons", "about": "These values are gathered from the members' own records, and the series may have further members that aren't given here. A pair of members is compared in the methods that have both. The methods disagree on it if two put it in opposite orders, each by more than any stated margin, and it's otherwise too close to tell if one is within that margin. Signs are counted likewise. A percentage is null where the mean size is within the margin. Agreement between methods doesn't show that they're right.", "quantities": [{"quantity": "standard potential against the hydrogen electrode, in V, with no outer waters", "methods_and_checks": ["Single points in def2-TZVPD and SMD water, with any CCSD(T) in a local approximation (DLPNO) and near its basis limit, on B3LYP-D4's structures and vibrations of the lowest forms that a learned potential proposed, at 25 °C. Each species' form was chosen by ωB97M-V, allowing for outer waters, and so needn't be its lowest without them, or in another method. Against 76 potentials that were measured, or follow from measured constants, ωB97M-V's values with no outer waters were 0.47 V off on average (83% of their mean size), with a mean error of +0.43. The other methods' average misses were: PBE0-D3(BJ) 0.36, r²SCAN-D4 0.27, LC-ωPBE-D3(BJ) 0.44, CCSD(T) 0.29 (on 12). Between like-charged cases that differ only in the ion or the ligand, the 104 changes were off by 29% of their measured mean size, and 99% of the 83 of 0.2 V or more had the right sign. Within one oxidation state, the 46 changes were off by 18% of their measured mean size, and 100% of the 35 of 0.2 V or more had the right sign. The check of ωB97M-V, whose marks were 0.3 V, 50% and 85%, was missed."], "members": [{"member": "q = +1", "note": "[VOF₂(HF)(H₂O)₂]⁺ + e⁻ ⇌ [VF₃(OH)(H₂O)₂]. Its record lists a doubt.", "ωB97M-V": 2.13, "PBE0-D3(BJ)": 1.9, "r²SCAN-D4": 1.46, "LC-ωPBE-D3(BJ)": 1.93}, {"member": "q = 0", "note": "[VOF₃(H₂O)₂] + e⁻ ⇌ [VOF₃(H₂O)]⁻ + H₂O.", "ωB97M-V": 1.29, "PBE0-D3(BJ)": 1.02, "r²SCAN-D4": 0.4, "LC-ωPBE-D3(BJ)": 1.15}, {"member": "q = −1", "note": "[VOF₃(OH)(H₂O)]⁻ + e⁻ ⇌ [VOF₃(OH)]²⁻ + H₂O.", "ωB97M-V": 0.69, "PBE0-D3(BJ)": 0.4, "r²SCAN-D4": -0.22, "LC-ωPBE-D3(BJ)": 0.57}], "agreement": {"margin": 0.05, "all methods": {"on_each_member's_sign": {"agree": 2, "disagree": 1}, "on_each_pair's_order": {"agree": 3, "disagree": 0}}, "PBE0-D3(BJ) against ωB97M-V": {"on_each_member's_sign": {"agree": 3, "disagree": 0}, "on_each_pair's_order": {"agree": 3, "disagree": 0}, "mean_difference": -0.263, "mean_absolute_difference_as_percent_of_the_mean_size": 19.2, "mean_absolute_difference_in_changes_between_members_as_percent_of_their_mean_size": 4.2}, "r²SCAN-D4 against ωB97M-V": {"on_each_member's_sign": {"agree": 2, "disagree": 1}, "on_each_pair's_order": {"agree": 3, "disagree": 0}, "mean_difference": -0.823, "mean_absolute_difference_as_percent_of_the_mean_size": 60.1, "mean_absolute_difference_in_changes_between_members_as_percent_of_their_mean_size": 16.7}, "LC-ωPBE-D3(BJ) against ωB97M-V": {"on_each_member's_sign": {"agree": 3, "disagree": 0}, "on_each_pair's_order": {"agree": 3, "disagree": 0}, "mean_difference": -0.153, "mean_absolute_difference_as_percent_of_the_mean_size": 11.2, "mean_absolute_difference_in_changes_between_members_as_percent_of_their_mean_size": 5.6}}}, {"quantity": "standard potential against the hydrogen electrode, in V, with 12 outer waters", "methods_and_checks": ["Single points in def2-TZVPD and SMD water, with any CCSD(T) in a local approximation (DLPNO) and near its basis limit, on B3LYP-D4's structures and vibrations of the lowest forms that a learned potential proposed, at 25 °C. Any CCSD(T) has ωB97M-V's outer waters. All methods share their arrangements, which scatter by about 6 kJ/mol a solute, so small differences between members may be chance. Against 76 potentials that were measured, or follow from measured constants, ωB97M-V's values with 12 outer waters were 0.20 V off on average (34% of their mean size), with a mean error of +0.12. The other methods' average misses were: PBE0-D3(BJ) 0.19, r²SCAN-D4 0.31, CCSD(T) 0.08 (on 12). Between like-charged cases that differ only in the ion or the ligand, the 104 changes were off by 35% of their measured mean size, and 96% of the 83 of 0.2 V or more had the right sign. Within one oxidation state, the 46 changes were off by 14% of their measured mean size, and 100% of the 35 of 0.2 V or more had the right sign. The check of ωB97M-V, whose marks were 0.3 V, 50% and 85%, was passed."], "members": [{"member": "q = 0", "note": "[VOF₃(H₂O)₂] + e⁻ ⇌ [VOF₃(H₂O)]⁻ + H₂O.", "ωB97M-V": 1.26, "PBE0-D3(BJ)": 1.21, "r²SCAN-D4": 0.57}, {"member": "q = −1", "note": "[VOF₃(OH)(H₂O)]⁻ + e⁻ ⇌ [VOF₃(OH)]²⁻ + H₂O.", "ωB97M-V": 0.93, "PBE0-D3(BJ)": 0.89, "r²SCAN-D4": 0.26}], "agreement": {"margin": 0.05, "all methods": {"on_each_member's_sign": {"agree": 2, "disagree": 0}, "on_each_pair's_order": {"agree": 1, "disagree": 0}}, "PBE0-D3(BJ) against ωB97M-V": {"on_each_member's_sign": {"agree": 2, "disagree": 0}, "on_each_pair's_order": {"agree": 1, "disagree": 0}, "mean_difference": -0.045, "mean_absolute_difference_as_percent_of_the_mean_size": 4.1, "mean_absolute_difference_in_changes_between_members_as_percent_of_their_mean_size": 3.0}, "r²SCAN-D4 against ωB97M-V": {"on_each_member's_sign": {"agree": 2, "disagree": 0}, "on_each_pair's_order": {"agree": 1, "disagree": 0}, "mean_difference": -0.68, "mean_absolute_difference_as_percent_of_the_mean_size": 62.1, "mean_absolute_difference_in_changes_between_members_as_percent_of_their_mean_size": 6.1}}}]}